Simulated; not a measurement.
{"formula": "TiVCr", "space_group": "Amm2", "property": "electric field gradients and quadrupole couplings", "method": {"name": "r²SCAN", "program": "dft", "known_error": "In our tests on 74 crystals, none a known magnet or with a U, 83 quadrupole couplings lay typically 10% from the measured ones, but small ones can be far off, and in four salts with nearly degenerate d orbitals Fe's Mössbauer splittings were mostly 1.6 to 3 times too large."}, "notes": ["The gradients are for atoms at rest. Vzz is the tensor's principal value of largest size. A coupling is the size of eQVzz/h, for the isotope's tabulated quadrupole moment Q (Stone, IAEA, INDC(NDS)-0833, 2021). A site's number counts its element's sites in the structure's order.", "The remaining notes are on the crystal's structure and ground state.", "r²SCAN puts the magnetic metals Cr, Fe and Co too low in energy beside many of their compounds, so one that has been made can seem unstable, most of all where that element is among its competing phases."], "caution": "Some of these results are doubtful; see the notes after them.", "structure": {"cell": {"a": 7.729, "b": 5.001, "c": 8.739}, "sites": [["Ti", "4c", 0.1927, 0, 0], ["Ti", "4c", 0.3162, 0, 0.3324], ["V", "2a", 0, 0, 0.4974], ["V", "2b", 0.5, 0, 0.836], ["V", "4d", 0, 0.2473, 0.2499], ["Cr", "4c", 0.256, 0, 0.6633], ["Cr", "4e", 0.5, 0.2443, 0.0802]], "relaxed_in": "r²SCAN", "starting_structure": "a guess, made by putting other elements into another crystal's structure, and relaxing or resizing it with learned potentials"}, "values": {"sites": {"Ti1": {"Vzz_1e21_V_per_m2": 0.39, "asymmetry": 0.82, "isotope": "49Ti", "quadrupole_coupling_size_MHz": 2.31, "highest_NQR_line_MHz": 0.46}, "Ti2": {"Vzz_1e21_V_per_m2": 0.86, "asymmetry": 0.22, "isotope": "49Ti", "quadrupole_coupling_size_MHz": 5.15, "highest_NQR_line_MHz": 1.1}, "V1": {"Vzz_1e21_V_per_m2": -0.82, "asymmetry": 0.46, "Vzz_axis": "along b", "isotope": "51V", "quadrupole_coupling_size_MHz": 1.03, "highest_NQR_line_MHz": 0.217}, "V2": {"Vzz_1e21_V_per_m2": 2.72, "asymmetry": 0.23, "Vzz_axis": "along a", "isotope": "51V", "quadrupole_coupling_size_MHz": 3.42, "highest_NQR_line_MHz": 0.728}, "V3": {"Vzz_1e21_V_per_m2": -1.9, "asymmetry": 0.16, "isotope": "51V", "quadrupole_coupling_size_MHz": 2.38, "highest_NQR_line_MHz": 0.51}, "Cr1": {"Vzz_1e21_V_per_m2": 3.69, "asymmetry": 0.14, "isotope": "53Cr", "quadrupole_coupling_size_MHz": 13.4, "highest_NQR_line_MHz": 6.71}, "Cr2": {"Vzz_1e21_V_per_m2": 1.81, "asymmetry": 0.6, "isotope": "53Cr", "quadrupole_coupling_size_MHz": 6.55, "highest_NQR_line_MHz": 3.47}}}, "ground_state": {"method": "r²SCAN", "program": "dft", "energy_above_hull_meV_per_atom": 83, "magnetic_order": "antiferromagnetic", "kind_of_order_is_decided_in_this_method": false}, "notes_on_the_results": {"notes": ["By Löwdin's projections, V1's d orbitals hold 4.05 electrons, and dxy + dx²−y² − (dxz + dyz)/2 − dz² is +0.05, with z along the axis of Vzz; V2's d orbitals hold 4.01 electrons, and dxy + dx²−y² − (dxz + dyz)/2 − dz² is +0.02, with z along the axis of Vzz; V3's d orbitals hold 4.06 electrons, and dxy + dx²−y² − (dxz + dyz)/2 − dz² is +0.03, with z along the axis of Vzz. These counts move charge from anions to cations, so they compare only between sites with like neighbours, and to about 0.03 electron. A positive imbalance makes Vzz more positive, but uneven p orbitals, which aren't counted, often outweigh it.", "At Ti1, Ti2, Cr1 and Cr2, a coarser mesh of k-points may change the gradient by up to a quarter, or by 0.04 × 10²¹ V/m² where it is small.", "The gradients are those of the magnetic state, whose order, uneven filling of the orbitals or slight distortion can give a site a gradient or an asymmetry that the structure's symmetry forbids. Where it makes a site's atoms differ, the largest is given. Vzz runs from −1.90 to −1.64 at V3. An NQR line leaves out the hyperfine field of that order, which would split it.", "Where the asymmetry is near 1, Vzz's sign and axis say little.", "The remaining notes are on the crystal's structure and ground state.", "The magnetic order is undecided, since the lowest states are too close to rank with confidence. DFT often gives a metal weak moments that the real one lacks, so this one's may not be real."]}, "run_times": {"this_property": ["r²SCAN single point with electric field gradients, 2 runs (24 atoms, spin-polarised): 3.5 min (280 k-points) and 14 min (540 k-points) on 16 vCPUs.", "r²SCAN single point (24 atoms, 300 k-points, spin-polarised): 8.9 min on 16 vCPUs (Intel Xeon).", "Together these used 7.1 vCPU-hours."]}}